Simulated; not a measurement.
{"formula": "BiCmS3", "space_group": "Pnma", "property": "magnetic ground state among collinear orders", "method": {"name": "r²SCAN", "program": "dft", "known_error": "On compounds of Ce, Yb and the actinides in our tests, it told rightly whether a magnet has a net moment or is an antiferromagnet in 29 of 41, and gave moments to 30 of 43 that have no magnetic order."}, "notes": ["The moments are spins alone, and a site's is that within a sphere whose radius is about 0.4 of its atom's shortest bond.", "The values with spin–orbit coupling rest on a further run, with no atom moved and the spins started along c. All the others leave it out.", "Nearly all the compounds of Cm from which the hull is built are copies of like elements' compounds, so a missing competing phase is likelier than usual.", "Without spin–orbit coupling, the gap in r²SCAN of a compound of Pb, Bi or Po can be far wider than the real one, as it is in PbTe and Bi₂Te₃.", "With spin–orbit coupling a gap in r²SCAN is usually too narrow, so it needn't be nearer the real one than the gap without."], "caution": "Some of these results are doubtful; see the notes after them.", "values": {"magnetic_order": "antiferromagnetic", "kind_of_order_is_decided_in_this_method": true, "net_moment_μB_per_formula_unit": 0.0, "site_moments_μB": {"Cm": [6.66, -6.66]}, "with_spin_orbit": {"sizes_of_spin_moments_μB": {"Cm": 6.48}}, "without_it_on_the_same_k_points": {"sizes_of_spin_moments_μB": {"Cm": 6.66}}, "list_of_orders": [{"order": "the ground state's order (spins opposed in all of the Cm–Cm pairs at 4.05 Å, half at 4.27 Å and all at 5.76 Å)", "energy_meV_per_magnetic_atom": -5.8}, {"order": "spins opposed in all of the Cm–Cm pairs at 4.05 Å, half at 4.27 Å and half at 5.76 Å", "energy_meV_per_magnetic_atom": -5.7}, {"order": "spins opposed in all of the Cm–Cm pairs at 4.05 Å, half at 4.27 Å and none at 5.76 Å", "energy_meV_per_magnetic_atom": -5.6}, {"order": "spins opposed in none of the Cm–Cm pairs at 4.05 Å, all at 4.27 Å and none at 5.76 Å", "energy_meV_per_magnetic_atom": -5.0}, {"order": "parallel spins", "energy_meV_per_magnetic_atom": 0}]}, "structure": {"cell": {"a": 11.009, "b": 4.05, "c": 10.912}, "sites": [["Bi", "4c", 0.1711, 0.25, 0.0338], ["Cm", "4c", 0.0099, 0.25, 0.6719], ["S", "4c", 0.1141, 0.25, 0.4381], ["S", "4c", 0.2773, 0.25, 0.6941], ["S", "4c", 0.4529, 0.25, 0.365]], "relaxed_in": "r²SCAN", "starting_structure": "a guess, made by putting other elements into another crystal's structure, with its cell estimated from like compounds, by learned potentials and a fit to DFT's volumes"}, "ground_state": {"method": "r²SCAN", "program": "dft", "energy_above_hull_meV_per_atom": 8}, "notes_on_the_results": {"notes": ["By their coarse meshes of k-points, the list's energies can be several meV off.", "Spins are opposed in all of the Cm–Cm pairs at 4.05 Å and in half at 4.27 Å. The spins form (210) layers 1.5 to 1.8 Å apart, two up and two down. The pairs that S bridges at over 140° are Cm–S–Cm at 5.76 Å (155°), all opposed.", "This is the lowest state found from 12 collinear starts. The list's distances and energies, per Cm, are from rougher runs with fewer k-points, on the structure relaxed from parallel spins. With the full k-points, and relaxed only where that promised a gain, this state lies 5.7 meV per Cm below parallel spins. Relaxing this order promised next to no gain, so its structure is the one to which the parallel start relaxed. The list leaves out further states, from −4.8 up.", "The ground state's band edges weren't searched for again with spin–orbit coupling, so its gap with that may be too wide."]}}